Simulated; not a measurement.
{"formula": "ScTiCoNi", "space_group": "F-43m", "property": "Bader charges", "method": {"name": "r²SCAN, with Bader's analysis of the density", "program": "our DFT code", "known_error": "In our tests on over 100 crystals, our DFT code's and VASP's mean charges of an element differed by 0.01 e in the median, and by about 0.3 e at most, in perchlorates, where our DFT code's match a calculation with all the electrons."}, "notes": ["A Bader charge is not an oxidation state: in a salt it's usually smaller, and in an alloy it also counts how the atoms share the space.", "Our own script averages the atoms' charges, and gives any maximum of the density on a bond between two like atoms of a non-metal or metalloid to those atoms.", "Electrons between the atoms, as in an electride, count as an atom's unless the density has a maximum there.", "The remaining notes are on the crystal's structure and ground state.", "r²SCAN puts the magnetic metals Cr, Fe and Co too low in energy beside many of their compounds, so one that has been made can seem unstable, most of all where that element is among its competing phases.", "r²SCAN can give a metal moments that are too large, or that the real one lacks, and can choose the wrong order."], "caution": "The crystal's structure or ground state is in some doubt; see the notes after the results.", "values": {"mean_charges_e": {"Sc": 1.49, "Ti": 1.26, "Co": -1.31, "Ni": -1.45}, "mean_basin_volumes_Å3": {"Sc": 10.1, "Ti": 11.0, "Co": 18.5, "Ni": 18.6}}, "structure": {"cell": {"a": 6.149}, "sites": [["Sc", "4a", 0, 0, 0], ["Ti", "4b", 0.5, 0.5, 0.5], ["Co", "4c", 0.25, 0.25, 0.25], ["Ni", "4d", 0.75, 0.75, 0.75]], "relaxed_in": "r²SCAN", "starting_structure": "a calculated one from the Alexandria database"}, "ground_state": {"method": "r²SCAN", "program": "our DFT code", "energy_above_hull_meV_per_atom": 113, "magnetic_order": "ferromagnetic", "kind_of_order_is_decided_in_this_method": false}, "notes_on_the_results": {"notes": ["The remaining notes are on the crystal's structure and ground state.", "The magnetic order is undecided, since the lowest states are too close to rank with confidence."]}, "run_times": {"this_property": ["Our DFT code, r²SCAN single point with Bader charges (4 atoms, 16×16×16 k-mesh, spin-polarised): 2.4 min on 4 vCPUs (Intel Xeon)."]}}